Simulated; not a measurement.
{"formula": "KCu2NbSe4", "space_group": "Ama2", "property": "point defect", "of": {"defect": "interstitial Se"}, "method": {"name": "r²SCAN+rVV10 supercell at one k-point, searched from several starting structures in PBEsol, corrected for its size, and set against HSE06's band edges", "program": "VASP 6.6.1, with our DFT code for the band edges and the permittivity, and pydefect 0.10.1 for the correction"}, "notes": ["Charges from +2 to −2 were calculated, in a supercell of 48 atoms whose images lie 9.5 Å apart. There, at one mean-value k-point, away from Γ, VASP relaxed 16 defect structures with PBEsol, and then, with r²SCAN+rVV10, the best at each charge that the defect held. A relaxation stops, often at its first step in the second functional, once it is predicted to gain under 4 meV more in the first or 8 meV in the second, and that gain is counted. One that runs out of steps may have up to 50 meV left. The size correction (after Kumagai and Oba) uses a static permittivity of 8.4 to 14.1 by axis.", "The remaining notes are on the crystal's structure and ground state.", "r²SCAN+rVV10 puts Cu's and Ag's filled d levels too high, so such a compound's gap is typically 0.6 to 1.1 eV too narrow, and can close."], "caution": "Some of these results are doubtful; see the notes after them.", "values": {"host_band_gap_eV": 2.21, "stable_charges": [0, -1, -2], "transition_levels": [{"charges": "0/-1", "above_valence_band_eV": 1.83, "below_conduction_band_eV": 0.38}, {"charges": "-1/-2", "above_valence_band_eV": 2.17, "below_conduction_band_eV": 0.04}], "formation_energy_with_fermi_level_at_valence_band_top_eV": {"+2": 0.99, "+1": 0.77, "0": 0.36, "-1": 2.19, "-2": 4.37}, "formation_energy_with_fermi_level_in_mid_gap_eV": 0.36, "growth_for_these_energies": {"favours_the_defect": "most", "chemical_potentials_from_elements_at_0_K_eV": {"Se": -0.03}, "in_equilibrium_with": ["solid Cu₃NbSe₄ from the Materials Project", "solid CuSe₂ from the Materials Project", "solid K₃CuNb₂Se₁₂ from the Materials Project"]}, "opposite_growth": {"chemical_potentials_from_elements_at_0_K_eV": {"Se": -0.73}, "in_equilibrium_with": ["elemental Cu", "solid K₃Cu₃Nb₂Se₈ from the Materials Project", "solid KNb₂Se₄ (structure by analogy)"], "adds_to_formation_energy_eV": 0.71}, "unpaired_electrons": {"0": 0, "-1": 1, "-2": 0}, "capture_of_a_carrier": {"charge_before": -1, "captures": "hole", "zero_phonon_line_eV": 1.83, "relaxation_energy_eV": 0.67, "mean_phonon_energy_meV": 16, "huang_rhys_factor": 42.0, "classical_barrier_to_nonradiative_capture_eV": 0.5, "emission_peak_if_radiative_eV": 1.16, "emission_width_at_300_K_eV": 0.45}}, "structure": {"cell": {"a": 7.62, "b": 18.814, "c": 5.639}, "sites": [["K", "4b", 0.25, 0.1822, 0], ["Cu", "4a", 0, 0, 0.2634], ["Cu", "4b", 0.25, 0.3929, 0.2453], ["Nb", "4b", 0.25, 0.3895, 0.7454], ["Se", "4b", 0.25, 0.2868, 0.4904], ["Se", "4b", 0.25, 0.4972, 0.4972], ["Se", "8c", 0.0089, 0.1076, 0.4964]], "relaxed_in": "r²SCAN+rVV10", "starting_structure": "a measured one from the Crystallography Open Database"}, "ground_state": {"method": "r²SCAN+rVV10", "program": "our DFT code", "energy_above_hull_meV_per_atom": 0, "magnetic_order": "none"}, "notes_on_the_results": {"notes": ["Aligned by the mean electrostatic potential, HSE06's valence-band top lies 0.42 eV below r²SCAN+rVV10's, and its conduction-band bottom 0.21 eV above r²SCAN+rVV10's, whose gap is 1.59 eV with the supercell's settings. Unless it is said below, a deep level stays put while those edges move, so its depth changes by that edge's shift.", "No positive state was found to be stable in the gap (though the crossing (+1/0) lies only 0.40 eV inside the valence band).", "At a charge of −2, it has 1 Cu at 2.47 Å, 1 Nb at 2.61 Å and 2 K at 3.07 to 3.35 Å, and one Se atom has moved 1.6 Å away from it. At a charge of −1, with one unpaired electron and 71% of the atoms' spin on two Se, it has 1 Nb at 2.57 Å, 1 Se at 2.80 Å and 2 K at 3.17 Å, and one Se atom has moved 1.0 Å away from it. At a charge of 0, it has 1 Se at 2.41 Å and 1 Nb at 2.57 Å, and one Se atom has moved 0.8 Å away from it.", "At a charge of +2 it or the atoms near it can rearrange, but the best such structure that was found misses being stable by 0.63 eV where it comes nearest: it has 1 Se at 2.38 Å, 2 Cu at 2.40 to 2.51 Å and 1 Nb at 2.71 Å, and one Se atom has moved 0.8 Å away from it.", "From its element at 0 K, whatever else that would form, it costs 0.03 eV less.", "At a charge of −1 the defect can capture a hole from the valence-band top, which frees 1.83 eV. The atoms then move, by 5.3 amu^½ Å in mass-weighted distance, and give 0.67 eV to phonons, so the emission peaks at 1.16 eV. Of that relaxation, 0.11 eV is the correction for the cell's size, mostly for the ions' polarisation beyond it. The motion and its forces are only those within the cell. By the forces that set off that motion, the phonons' mean energy is 16 meV, and so the Huang–Rhys factor is 42. That makes the band 0.24 eV wide at half its height in the cold, and 0.45 eV at 300 K. The two states' parabolas cross 0.50 eV up, which is the classical barrier to capture without light. Any error in HSE06's gap passes into these energies. Stiff modes rule the phonons' mean energy, so the Huang–Rhys factor is a lower bound. In our tests in GaN, this method's emission peaks were 0.15 to 0.9 eV too low.", "That near the conduction-band bottom, and at so high a charge, (−1/−2) may not lie in the gap at all, given the error of the correction for the cell's size. Not every starting structure settled in the search for a distortion that traps a hole at a charge of −2, so a lower state at a charge of −1 may have been missed.", "These further numbers aren't settled. At a charge of −1 the search for a trapped hole found one that is bound by 1.80 eV, but its level reached the gap's other edge, where this method can't follow it. The distortion that traps the hole costs 0.29 eV, so that its light would peak at 0.12 eV.", "With the Fermi level less than 0.03 eV below the conduction-band bottom its energy is below zero, so it would form until it had pushed the Fermi level back.", "The level (−1/−2) lies inside r²SCAN's own conduction band, and would leave the gap if it moved with that edge to HSE06's. Each charge's spin was chosen at a k-point that splits degenerate levels, and in PBEsol unless another came close there, so a higher one may be the true one. Only its likeliest places were calculated, so a lower one may have been missed. Only the nearest neighbours are listed, so longer bonds may be left out."], "on_the_method": {"known_error": "This sort of defect wasn't checked systematically, but donors' levels deeper than 0.1 eV were 0.4 eV from measured ones on average, and anion vacancies' 0.6 eV; formation energies were 0.5 eV off for Schottky and Frenkel pairs, nearly all in halides, and a like calculation of neutral oxygen vacancies was 0.8 eV off."}}, "run_times": {"this_property": ["Our DFT code, r²SCAN single point, 2 runs (16 atoms): 21 s (24 k-points) and 43 s (120 k-points) on 4 vCPUs (AMD EPYC).", "Our DFT code, r²SCAN single point with band energies (16 atoms, 24 k-points, bands at 50 k-points): 20 s on 16 vCPUs (AMD EPYC).", "Our DFT code, r²SCAN single point with band energies (16 atoms, 24 k-points, bands at 18 k-points): 38 s on 4 vCPUs (AMD EPYC).", "Our DFT code, HSE06 single point with band energies (16 atoms, 36 k-points, bands at 3 k-points): 4.2 min on 16 vCPUs (AMD EPYC).", "Our DFT code, r²SCAN single point with band energies (16 atoms, 48 k-points, bands at 4 k-points): 33 s on 4 vCPUs (Intel Xeon).", "Our DFT code, r²SCAN DFPT Γ-point phonons, permittivity and Born charges with their ground state (16 atoms, 48 k-points, further k-points of its own for the field's response): 1.9 min on 16 vCPUs (AMD EPYC).", "Our DFT code, r²SCAN DFPT Γ-point phonons with their ground state (16 atoms, 162 k-points): 2.4 min on 16 vCPUs (AMD EPYC).", "pydefect, finite-size charge corrections, 25 runs: 2 to 8 s each on 4 vCPUs (AMD EPYC), summing to 88 s.", "Its runs, timed or not, include those on the perfect crystal, and any on an element, but not those behind its hull of competing phases."]}}